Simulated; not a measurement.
{"formula": "Nb2S9", "space_group": "P-1", "property": "relaxed structure and formation energy", "method": {"name": "r²SCAN+rVV10", "program": "dft", "known_error": "On crystals of molecules or chains in our tests, it missed measured formation enthalpies by 0.07 eV per atom and volumes by 3% on average. Its competing phases and elements may have used any of our builds. Put on one zero, their energies agreed within 0.13 meV per atom in nine of ten, but about one magnetic run in fifty ended in another state."}, "notes": ["A learned potential took the relaxation's first steps, and DFT finished it. No distortion of lower symmetry was looked for, except any that an order of spins or orbitals brings, so the crystal may be unstable against one.", "The hull is built from a list of measured and predicted phases of these elements, in the same method. Most of those were relaxed by a learned potential and then loosely by DFT, which in a few left the potential's cell as it was.", "In our tests the cohesive energies of 22 transition metals missed by 0.4 eV per atom on average, and a compound carries its elements' errors in proportion.", "A label such as Nb1 counts that element's sites, in the structure's order.", "The formation energy is relative to bcc Nb and orthorhombic S₈.", "Our list of phases has no other structure of this formula, so none was compared.", "The gap in r²SCAN+rVV10 is typically 20 to 30% too narrow, by our tests."], "values": {"formation_energy_eV_per_atom": -0.682, "energy_above_hull_meV_per_atom": 26, "cohesive_energy_eV_per_atom": 4.43, "band_gap_eV": 1.33, "gap_is_direct": false, "least_direct_gap_eV": 1.39, "density_g_per_cm3": 3.2, "volume_Å3_per_atom": 22.41, "magnetic_order": "none", "dimensions_of_bonding": 1, "is_polar": false, "nearest_neighbours_Å": {"S–S": 2.04, "Nb–S": 2.47}, "neighbours": {"Nb1 and Nb2": "8 S at 2.47 to 2.64 Å and 1 Nb at 2.82 to 2.84 Å [more S from 3.50 Å]", "S1": "2 S at 2.09 and 2.12 Å (94° apart) and 1 Nb at 2.48 Å", "S2, S3, S4, S5, S6, S7 and S8": "1 S at 2.04 to 2.12 Å and 2 Nb at 2.48 to 2.64 Å", "S9": "1 S at 2.06 Å and 1 Nb at 2.47 Å (S–S–Nb 68°)"}, "lowest_mixture_of_other_formulas": [{"formula": "NbS3", "space_group": "P2_1/m", "share_of_atoms": 0.727, "formation_energy_eV_per_atom": -0.973, "structure_is_from": "the Materials Project"}, {"formula": "S", "share_of_atoms": 0.273}], "energy_above_that_mixture_meV_per_atom": 26}, "structure": {"cell": {"a": 7.793, "b": 8.143, "c": 7.886, "alpha": 98.66, "beta": 91.12, "gamma": 94.31}, "sites": [["Nb", "2i", 0.0921, 0.1371, 0.1006], ["Nb", "2i", 0.4133, 0.3958, 0.3591], ["S", "2i", 0.0087, 0.5847, 0.7934], ["S", "2i", 0.0323, 0.8592, 0.1928], ["S", "2i", 0.0916, 0.3104, 0.4102], ["S", "2i", 0.1781, 0.0031, 0.8114], ["S", "2i", 0.2301, 0.4304, 0.084], ["S", "2i", 0.3503, 0.6933, 0.4632], ["S", "2i", 0.3978, 0.0927, 0.2061], ["S", "2i", 0.4258, 0.3343, 0.6635], ["S", "2i", 0.4398, 0.7371, 0.8947]], "relaxed_in": "r²SCAN+rVV10", "before_relaxation": {"source": "a guess, made by putting other elements into another crystal's structure, and relaxing or resizing it with learned potentials", "space_group": "P-1", "cell": {"a": 8.074, "b": 8.4, "c": 8.463, "alpha": 100.77, "beta": 96.24, "gamma": 93.98}, "sites": [["Nb", "2i", 0.0882, 0.1379, 0.1024], ["Nb", "2i", 0.411, 0.3968, 0.3601], ["S", "2i", 0.0085, 0.5911, 0.7878], ["S", "2i", 0.0527, 0.8649, 0.1786], ["S", "2i", 0.1029, 0.3094, 0.3992], ["S", "2i", 0.161, 0.0184, 0.8288], ["S", "2i", 0.2128, 0.4263, 0.1014], ["S", "2i", 0.3382, 0.6775, 0.478], ["S", "2i", 0.3968, 0.1056, 0.1959], ["S", "2i", 0.4531, 0.3246, 0.6376], ["S", "2i", 0.462, 0.7185, 0.8857]]}}, "notes_on_the_results": {"notes": ["Through its 8 S, each Nb shares faces with 2 Nb.", "The strongest bonds, judged by their lengths, form chains, and the shortest contact between those is S–S at 3.21 Å.", "No moments survive from a start with parallel spins.", "The band gap is indirect, from the zone-boundary point k = (0, 0.5, −0.5) to a point near k = (0.37, 0.41, 0.3). The least direct gap lies at a point near k = (0.33, −0.56, 0.31). Here k is in the reciprocal axes of the conventional cell."]}, "run_times": {"relaxation_and_ground_state": ["The learned potential PET-MAD, first guess at the structure, which DFT may not use (22 atoms): 10 s on 4 vCPUs (Intel Xeon).", "r²SCAN+rVV10 single point (22 atoms, 3×3×3 k-mesh, spin-polarised): 8 s on 16 vCPUs (AMD EPYC).", "r²SCAN+rVV10 relaxation, 3 runs (22 atoms): from 8 s (3×3×3 k-mesh, 2 steps) to 16 s (3×3×3 k-mesh, 11 steps) on 16 vCPUs (AMD EPYC), summing to 36 s.", "r²SCAN+rVV10 single point with band energies, 3 runs (22 atoms, 3×3×3 k-mesh): from 8 s (bands at 15 k-points) to 16 s (bands at 107 k-points) on 16 vCPUs (AMD EPYC), summing to 35 s.", "Together these used 22 vCPU-minutes."]}}